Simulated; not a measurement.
{"formula": "ScInF4", "space_group": "C2/c", "property": "doping limits", "method": {"name": "r²SCAN supercells of the charged native defects, at one k-point, corrected for their size, and set against HSE06's band edges", "program": "VASP 6.6.1, with our DFT code for the band edges and the permittivity, and pydefect 0.10.1 for the correction", "known_error": "Where two crystals' limits differed by 0.75 eV or more, the one with the lower value had reached the higher measured carrier density in 26 of 26 p-type pairs, mostly against three oxides, and 36 of 47 n-type ones, and in wide gaps the limits can be too hopeful by 0.7 eV or more."}, "notes": ["The limits are from vacancies of Sc, In and F; interstitial Sc, In and F; the antisites F on Sc, F on In, Sc on F, Sc on In, In on F and In on Sc. Net charges are in brackets, with any spin. With its electrons paired, each is taken at its usual charges, or, if it has none, at growing charges of both signs, up to one that is too great for it, and beyond 4 only as far as its ions' full charges lead. Unpaired electrons are tried where one of those states has a level for them. A listed state needn't be the defect's stable one anywhere in the gap, and at a high charge may include carriers that the host traps beside it. The supercell has 60 atoms, and its images lie 10.3 Å apart. There, at one mean-value k-point, away from Γ, VASP relaxed 77 defect structures with PBEsol, and then, with r²SCAN, each defect's best at each charge that it held. A relaxation stops, often at its first step in the second functional, once it is predicted to gain under 4 meV more in the first or 8 meV in the second, and that gain is counted. One that runs out of steps may have up to 50 meV left. The size correction (after Kumagai and Oba) uses a static permittivity of 13 to 39 by axis.", "A limit is the Fermi level at which the first of these native defects costs nothing, and says nothing of whether a dopant dissolves or is shallow. The growth may be as rich in F as the element is at 0 K, and isn't limited by the hot gas.", "The remaining notes are on the crystal's structure and ground state.", "The gap of a halide in r²SCAN is typically 25 to 35% too narrow, by our tests."], "structure": {"cell": {"a": 13.426, "b": 5.235, "c": 5.733, "beta": 106.05}, "sites": [["Sc", "4c", 0.25, 0.25, 0], ["In", "4e", 0, 0.2521, 0.25], ["F", "8f", 0.1078, 0.1024, 0.9403], ["F", "8f", 0.2084, 0.4564, 0.6865]], "relaxed_in": "r²SCAN", "starting_structure": "a calculated one from the Alexandria database"}, "values": {"host_band_gap_eV": 3.67, "p_type_limit_above_valence_band_eV": 0.89, "n_type_limit_below_conduction_band_eV": 1.99, "growth_for_these_limits": "the only one that competing phases leave"}, "ground_state": {"method": "r²SCAN", "program": "our DFT code", "energy_above_hull_meV_per_atom": 16, "magnetic_order": "none"}, "notes_on_the_results": {"notes": ["Aligned by the mean electrostatic potential, HSE06's valence-band top lies 0.20 eV below r²SCAN's, and its conduction-band bottom 0.46 eV above r²SCAN's, whose gap is 3.00 eV with the supercell's settings. The chemical potentials are bounded by the crystal's competing phases, calculated in our DFT code with r²SCAN at 0 K. Any lower form of its own formula is ignored. These energies put the crystal 16 meV per atom above its competing phases of other formulas, which is within the functional's error, so it is taken as level with them, which narrows the chemical potentials' range or fixes them.", "p-type limit: 0.89 eV, counted from the valence-band top into the gap. With the Fermi level there, interstitial In (3+) costs nothing. This is with chemical potentials, counted from the elements at 0 K, of −5.78 eV for Sc, 0.00 eV for In and −3.75 eV for F, in equilibrium with elemental In, solid InF₂ from Alexandria and solid ScF₃ from the Materials Project.", "In that growth, with the Fermi level at the valence-band top, the formation energies, in the order in which the donors would pin it, are −2.67 eV for interstitial In (3+), −1.32 eV for interstitial In (2+, spin 1/2), −2.49 eV for In on F (4+), −0.92 eV for In on F (2+), −1.10 eV for In on F (3+, spin 1/2), −0.13 eV for interstitial In (+), −0.36 eV for interstitial Sc (3+), −0.05 eV for interstitial F (+), −0.03 eV for the F vacancy (+), 1.02 eV for Sc on F (4+), 0.62 eV for Sc on In (2+), 0.84 eV for interstitial Sc (2+, spin 1/2), 1.86 eV for Sc on F (3+, spin 1/2), 1.27 eV for In on F (+, spin 1/2), 3.26 eV for Sc on F (2+), 2.43 eV for Sc on In (+, spin 1/2) and 5.42 eV for Sc on F (+, spin 1/2). For F on Sc (2+), F on Sc (4+), F on In (2+), F on In (4+) and a lower form of Sc on F (4+) there is only a rough estimate from PBEsol, by which each would pin the Fermi level later. Interstitial In (3+) has 4 F at 2.23 to 2.42 Å, and one In atom has moved 1.5 Å away from it.", "n-type limit: 1.99 eV, counted from the conduction-band bottom into the gap. With the Fermi level there, the In vacancy (−) costs nothing. This is in the same growth.", "In that growth, with the Fermi level at the conduction-band bottom, the formation energies, in the order in which the acceptors would pin it, are −1.99 eV for the In vacancy (−), −1.80 eV for interstitial F (−), −7.06 eV for F on Sc (4−), −3.42 eV for F on In (2−), −5.03 eV for the Sc vacancy (3−), −3.12 eV for In on Sc (2−), −2.28 eV for the Sc vacancy (2−, spin 1/2), −1.12 eV for In on Sc (−, spin 1/2), 0.28 eV for the F vacancy (2−, spin 1/2) and 0.82 eV for the F vacancy (−). For F on Sc (2−), F on Sc (3−), Sc on F (2−), Sc on F (4−), In on F (2−) and In on F (4−) there is only a rough estimate from PBEsol, by which each would pin the Fermi level later. Around the In vacancy (−), its 4 nearest F (at first 2.42 to 2.70 Å away) move about 0.1 Å outwards.", "HSE06 often falls short in a gap this wide. DD-RSH-CAM, a hybrid whose exact exchange follows the crystal's screening in r²SCAN, puts the band edges 4.8 eV apart, by our DFT code and without spin–orbit coupling. With its edges in place of HSE06's, the same defects would give a p-type limit of 1.46 eV and an n-type limit of 2.51 eV. In our tests on four oxides and nitrides, published n-type limits lay within about 0.2 eV of DD-RSH-CAM's, and three p-type ones between the two hybrids'.", "F on In (4−) is left out, since it doesn't hold that charge here, and gives electrons to the conduction band or to distant atoms. Whether a defect holds a charge was tested only in PBEsol or r²SCAN, so a state that is left out might be held with the Fermi level between r²SCAN's band edge and HSE06's. One of the runs for each of F on Sc (2+) and F on Sc (2−) gave no usable energy, so a cheaper form may have been missed."]}, "run_times": {"this_property": ["Our DFT code, r²SCAN single point (12 atoms, 48 k-points): 6 s on 4 vCPUs (AMD EPYC).", "Our DFT code, HSE06 single point with band energies (12 atoms, 48 k-points, bands at 2 k-points): 67 s on 16 vCPUs (AMD EPYC).", "Our DFT code, r²SCAN single point with band energies (12 atoms, 100 k-points, bands at 4 k-points): 9 s on 4 vCPUs (AMD EPYC).", "Our DFT code, r²SCAN DFPT Γ-point phonons, permittivity and Born charges with their ground state (12 atoms, 75 k-points, further k-points of its own for the field's response): 51 s on 16 vCPUs (AMD EPYC).", "pydefect, finite-size charge corrections, 102 runs: 2 to 4 s each on 4 vCPUs, summing to 4.5 min.", "Our DFT code, r²SCAN DFPT permittivity and Born charges with their ground state (12 atoms, 75 k-points, further k-points of its own for the field's response): 24 s on 16 vCPUs (AMD EPYC).", "Our DFT code, RPA@r²SCAN dielectric matrix at one q-point with its ground state (12 atoms, 4 k-points, 808 empty bands, 150 eV screening cutoff): 18 s on 16 vCPUs (AMD EPYC).", "Our DFT code, DD-RSH-CAM single point (12 atoms, 48 k-points): 56 s on 16 vCPUs (AMD EPYC).", "Our DFT code, DD-RSH-CAM's screened stand-in single point with band energies (12 atoms, 48 k-points, bands at 2 k-points): 62 s on 16 vCPUs (AMD EPYC).", "Its runs, timed or not, include those on the perfect crystal, and any on an element, but not those behind its hull of competing phases."]}}